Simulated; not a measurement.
{"material": "amorphous SiO₂/largely crystalline HfO₂ with an oxide layer of 75% Mg and 25% Sr", "family": "dipole layers between amorphous silica and largely crystalline hafnia", "design": {"dopant": "Sr", "codopant": "Mg", "share": 75}, "added_cations_1e14_per_cm2": {"Mg": 5.44, "Sr": 1.81}, "method": "Learned potentials made this structure. NEP89 quenched the two films, and PET-MAD relaxed them, and then, with every mass set to 25 u, melted the middle of the stack at 5000 K, held it at 3200 K for 4.5 ps, cooled it to 1400 K in 9 ps and then to 100 K, and relaxed it. r²SCAN at 500 eV (PAW, Γ point, dipole correction) then relaxed it for up to 12 steps, towards 0.12 eV/Å. Atoms tagged 0 stayed where the potentials put them, and those tagged 2 moved as one body. The undoped stacks' and crystalline oxides' values were calculated beforehand in the DFT code, with the same PAW files. A threshold shift is the vacuum step of a blank, which is the same stack with a layer of HfO₂, less this stack's.", "check_against_measurements": "This method missed its check: for six elements, differences between mean shifts were 0.32 V off, where 0.25 was allowed and predicting no change gives 0.44. That supports a large change's direction, and not its size. The other quantities are unchecked. Measured with Sr alone, in other stacks: the most negative of five caps of unknown dose (Kirsch et al., Applied Physics Letters, 2008), whose shifts were 0.25 to 0.6 V in size (Sivasubramani et al., VLSI Symposium 2007).", "limits": "There is no silicon channel, gate metal or fixed charge, and the layer was put at the interface by hand. The potentials have no explicit long-range electrostatics. PET-MAD's energies favour large dipoles more than r²SCAN's do, so it probably exaggerates differences between layers. The slab's free faces can set its gap. The melt's height is fixed by an assumed volume for each oxide, which the added thickness mostly repeats.", "note": "This is one small glass. Its step scatters from glass to glass by 0.6 to 1.2 V, depending on the layer, so only the mean of many is a prediction. A state's shares are as the DFT code divides it among the atoms, and another division would give other shares.", "zero_of_the_shifts": "The blank only adds HfO₂ to HfO₂, which should shift nothing, yet its vacuum step lies 0.26 ± 0.05 V from that of the stack with no layer, for an unknown cause. So the zero of these shifts is unsure by about that much, and those from the blank were mostly more negative than the measured ones.", "threshold_shift_of_all_cells_V": {"mean": -0.595, "standard_error": 0.08, "cells": 128, "mean_from_the_stack_with_no_layer": -0.33}, "r2SCAN": {"vacuum_step_hafnia_less_silica_eV": 0.138, "slab_gap_eV": 3.665, "highest_filled_state_shares": {"Si": 0.0, "O": 0.93, "Hf": 0.03, "Sr": 0.0, "Mg": 0.03}, "lowest_empty_state_shares": {"Si": 0.22, "O": 0.7, "Hf": 0.02, "Sr": 0.04, "Mg": 0.01}, "threshold_shift_V": -0.989, "largest_force_left_eV_per_angstrom": 0.061, "dopants": {"Mg": {"effective_coordination_number": 4.53, "oxygen_bond_angstrom": 2.072, "share_of_its_oxygens_on_Si": 0.38, "share_of_its_oxygens_on_Hf": 0.75}, "Sr": {"effective_coordination_number": 5.64, "oxygen_bond_angstrom": 2.534, "share_of_its_oxygens_on_Si": 0.75, "share_of_its_oxygens_on_Hf": 0.42}}, "Si_O_Si_bridges": 42, "oxygens_on_one_Si": 12, "O_O_bonds": 0}, "structure_from_the_learned_potentials": {"cell_angstrom": [10.5, 10.5, 28.0], "elements": "Si O Si O O O O O O Si O O O O Si Si O Si O Si O O O O Si O Si Si O O Si O O Si Si Si O O O Si O Si O O O Si Si Si Si O O O O O O O O O O O Si Si O O Si O O Si O O O O O O O Hf Hf O O Hf O O O Hf O O Hf O Hf O O Hf O Hf O O Hf Hf O O Hf O O Hf O O O O Hf Hf Hf O O O O O Hf O Hf O O O O O O O O Hf Hf O O O Hf Hf Hf O O O O O O Hf Hf O Sr O Mg O Sr Mg O O Mg O Mg O O Mg O Mg", "tags": "0001010000110101000111100111100111110110010100100001100100011101111000111121211111212121212121111122121121212222111221222221121112212212122212221111111111111111", "positions_angstrom": [[9.522, 5.212, 6.375], [1.116, 10.161, 7.585], [8.882, 2.516, 6.368], [2.176, 6.463, 12.271], [2.77, 6.05, 5.542], [5.878, 0.933, 16.962], [8.828, 3.955, 5.591], [6.67, 3.954, 8.941], [2.35, 8.626, 5.66], [1.227, 9.735, 5.996], [9.089, 7.729, 14.903], [3.131, 2.241, 14.152], [7.623, 1.512, 6.101], [4.413, 8.396, 9.972], [9.323, 7.994, 6.314], [3.404, 4.472, 9.1], [2.025, 3.406, 5.28], [4.542, 7.228, 8.825], [2.175, 1.933, 7.33], [3.433, 9.66, 10.5], [6.692, 9.534, 14.477], [0.895, 1.871, 9.574], [2.444, 2.328, 11.727], [5.944, 7.46, 8.007], [6.15, 8.318, 6.627], [2.131, 8.932, 11.21], [0.101, 8.27, 14.685], [9.919, 8.186, 9.419], [2.886, 0.169, 9.341], [8.635, 5.38, 7.742], [1.447, 2.0, 5.873], [8.48, 1.08, 10.324], [6.146, 2.207, 10.91], [7.602, 1.684, 11.529], [9.27, 4.215, 11.741], [1.446, 2.976, 10.654], [1.71, 0.561, 5.152], [4.261, 3.141, 9.455], [7.413, 0.397, 12.465], [3.375, 7.465, 6.11], [9.518, 6.581, 5.532], [7.003, 0.553, 14.082], [7.717, 8.217, 6.207], [4.308, 5.778, 9.489], [3.365, 7.484, 7.736], [2.111, 4.739, 6.256], [1.242, 7.672, 11.767], [8.258, 4.146, 8.718], [6.875, 0.624, 7.267], [3.033, 4.495, 7.552], [9.944, 7.774, 7.82], [4.245, 10.338, 11.689], [0.345, 3.668, 11.681], [5.924, 9.937, 6.719], [8.842, 2.826, 7.966], [10.316, 9.798, 9.597], [4.935, 7.755, 5.655], [0.576, 4.932, 6.754], [10.242, 9.147, 5.626], [0.26, 7.294, 10.475], [8.734, 10.205, 9.554], [5.782, 2.676, 9.36], [5.98, 1.523, 8.259], [8.348, 8.611, 9.946], [3.39, 5.899, 13.33], [8.905, 4.432, 10.162], [1.114, 7.263, 15.437], [1.67, 0.915, 8.483], [10.326, 1.927, 5.996], [8.086, 10.448, 8.112], [2.033, 4.292, 9.906], [4.346, 7.147, 13.722], [0.486, 4.288, 15.128], [0.526, 9.778, 15.136], [1.263, 4.479, 22.843], [9.633, 2.551, 15.246], [8.268, 5.924, 21.313], [8.254, 2.933, 18.159], [8.424, 4.167, 15.572], [1.471, 5.62, 16.597], [1.357, 6.644, 18.715], [1.372, 1.299, 19.202], [6.511, 2.088, 20.837], [9.921, 1.212, 18.607], [1.256, 2.035, 22.78], [0.436, 2.052, 13.844], [3.012, 3.331, 22.419], [0.029, 9.916, 17.99], [6.513, 3.338, 22.424], [0.436, 8.304, 13.029], [4.766, 9.729, 22.84], [3.122, 2.41, 18.768], [10.01, 7.331, 20.822], [3.234, 7.497, 18.749], [8.08, 0.634, 19.217], [2.956, 1.417, 17.051], [1.576, 10.386, 16.794], [1.789, 3.554, 13.636], [6.516, 10.058, 21.026], [8.269, 9.736, 22.837], [6.489, 1.874, 18.649], [3.016, 4.802, 21.028], [3.419, 6.536, 16.847], [6.486, 7.41, 18.579], [10.012, 10.057, 21.016], [5.032, 3.365, 18.676], [3.011, 2.081, 20.832], [3.45, 10.113, 15.252], [4.766, 0.672, 21.317], [10.016, 8.585, 22.406], [1.264, 0.669, 21.305], [10.005, 2.085, 20.826], [0.072, 1.774, 16.797], [2.849, 9.141, 17.643], [8.2, 5.998, 19.218], [8.264, 2.043, 22.789], [4.766, 5.92, 21.316], [5.685, 1.514, 13.904], [3.017, 8.583, 22.41], [6.526, 7.336, 20.831], [3.02, 7.329, 20.827], [3.018, 10.054, 21.019], [4.76, 4.481, 22.848], [4.931, 8.589, 19.214], [8.15, 8.223, 17.874], [1.265, 7.288, 22.775], [4.666, 0.916, 19.227], [4.449, 1.552, 15.578], [8.27, 4.822, 17.523], [8.276, 7.292, 22.788], [6.515, 4.808, 21.034], [8.199, 1.211, 14.904], [8.264, 0.676, 21.311], [1.265, 5.915, 21.309], [4.614, 4.84, 17.31], [4.759, 2.038, 22.793], [6.488, 5.706, 17.204], [4.771, 7.289, 22.786], [8.265, 4.486, 22.844], [10.015, 4.802, 21.023], [4.692, 6.037, 19.146], [6.521, 8.586, 22.416], [10.011, 3.332, 22.415], [1.267, 9.729, 22.83], [2.008, 0.162, 13.263], [5.695, 8.326, 16.785], [4.097, 8.154, 15.592], [8.345, 2.922, 12.219], [5.907, 8.566, 12.399], [9.365, 5.676, 14.692], [9.98, 5.786, 17.118], [4.841, 3.47, 15.954], [7.554, 8.611, 16.03], [3.819, 4.5, 12.613], [4.793, 9.915, 17.82], [2.63, 5.24, 14.631], [2.582, 4.139, 17.74], [4.386, 2.506, 12.494], [9.154, 5.396, 12.761], [9.839, 7.377, 18.645]]}, "structure_after_r2SCAN": {"cell_angstrom": [10.5, 10.5, 28.0], "elements": "Si O Si O O O O O O Si O O O O Si Si O Si O Si O O O O Si O Si Si O O Si O O Si Si Si O O O Si O Si O O O Si Si Si Si O O O O O O O O O O O Si Si O O Si O O Si O O O O O O O Hf Hf O O Hf O O O Hf O O Hf O Hf O O Hf O Hf O O Hf Hf O O Hf O O Hf O O O O Hf Hf Hf O O O O O Hf O Hf O O O O O O O O Hf Hf O O O Hf Hf Hf O O O O O O Hf Hf O Sr O Mg O Sr Mg O O Mg O Mg O O Mg O Mg", "tags": "0001010000110101000111100111100111110110010100100001100100011101111000111121211111212121212121111122121121212222111221222221121112212212122212221111111111111111", "positions_angstrom": [[9.522, 5.212, 6.375], [1.116, 10.161, 7.585], [8.882, 2.516, 6.368], [2.025, 6.307, 12.174], [2.77, 6.05, 5.542], [5.524, 0.574, 16.868], [8.828, 3.955, 5.591], [6.67, 3.954, 8.941], [2.35, 8.626, 5.66], [1.227, 9.735, 5.996], [8.713, 7.664, 14.734], [2.868, 1.98, 14.075], [7.623, 1.512, 6.101], [4.377, 8.4, 9.956], [9.323, 7.994, 6.314], [3.38, 4.457, 9.112], [2.025, 3.406, 5.28], [4.542, 7.228, 8.825], [2.175, 1.933, 7.33], [3.331, 9.608, 10.509], [6.412, 9.392, 14.406], [0.802, 1.86, 9.488], [2.309, 2.151, 11.646], [5.944, 7.46, 8.007], [6.15, 8.318, 6.627], [2.046, 8.791, 11.155], [-0.234, 8.055, 14.545], [9.863, 8.152, 9.412], [2.844, 0.15, 9.354], [8.635, 5.38, 7.742], [1.447, 2.0, 5.873], [8.446, 1.021, 10.357], [6.108, 2.148, 10.877], [7.526, 1.606, 11.54], [9.214, 4.132, 11.743], [1.379, 2.909, 10.606], [1.71, 0.561, 5.152], [4.249, 3.132, 9.421], [7.279, 0.309, 12.441], [3.375, 7.465, 6.11], [9.518, 6.581, 5.532], [6.762, 0.399, 14.031], [7.717, 8.217, 6.207], [4.281, 5.776, 9.486], [3.365, 7.484, 7.736], [2.111, 4.739, 6.256], [1.122, 7.537, 11.706], [8.258, 4.146, 8.718], [6.875, 0.624, 7.267], [3.033, 4.495, 7.552], [9.944, 7.774, 7.82], [4.087, 10.292, 11.724], [0.275, 3.566, 11.641], [5.924, 9.937, 6.719], [8.842, 2.826, 7.966], [10.293, 9.754, 9.608], [4.935, 7.755, 5.655], [0.576, 4.932, 6.754], [10.242, 9.147, 5.626], [0.171, 7.177, 10.397], [8.714, 10.174, 9.558], [5.773, 2.677, 9.358], [5.98, 1.523, 8.259], [8.3, 8.58, 9.895], [3.187, 5.649, 13.23], [8.874, 4.416, 10.171], [0.564, 6.808, 15.178], [1.67, 0.915, 8.483], [10.326, 1.927, 5.996], [8.086, 10.448, 8.112], [1.996, 4.234, 9.887], [4.137, 6.888, 13.66], [0.269, 3.965, 15.13], [0.318, 9.469, 15.127], [0.768, 4.089, 22.689], [9.366, 2.355, 15.126], [7.773, 5.534, 21.159], [7.796, 2.64, 18.003], [8.122, 3.946, 15.376], [1.068, 5.337, 16.552], [0.896, 6.298, 18.554], [0.917, 0.897, 18.978], [6.016, 1.698, 20.683], [9.37, 1.033, 18.506], [0.761, 1.646, 22.626], [0.158, 1.817, 13.716], [2.517, 2.941, 22.266], [-0.626, 9.712, 17.864], [6.018, 2.948, 22.27], [0.253, 8.192, 12.918], [4.271, 9.34, 22.686], [2.687, 2.076, 18.627], [9.515, 6.941, 20.668], [2.786, 7.206, 18.631], [7.579, 0.335, 19.076], [2.587, 1.097, 16.898], [1.025, 10.184, 16.902], [1.545, 3.304, 13.589], [6.021, 9.668, 20.872], [7.774, 9.346, 22.684], [6.014, 1.581, 18.528], [2.521, 4.412, 20.874], [2.986, 6.277, 16.73], [6.039, 7.08, 18.44], [9.518, 9.667, 20.862], [4.555, 3.058, 18.579], [2.516, 1.691, 20.678], [3.389, 9.796, 15.04], [4.271, 0.283, 21.164], [9.521, 8.195, 22.252], [0.769, 0.28, 21.151], [9.51, 1.695, 20.672], [-0.317, 1.574, 16.73], [2.33, 8.862, 17.537], [7.726, 5.611, 19.06], [7.769, 1.653, 22.635], [4.271, 5.531, 21.162], [5.468, 1.37, 13.843], [2.522, 8.194, 22.256], [6.031, 6.946, 20.677], [2.525, 6.94, 20.673], [2.523, 9.664, 20.865], [4.265, 4.092, 22.694], [4.461, 8.27, 19.057], [7.723, 7.876, 17.79], [0.77, 6.898, 22.621], [4.196, 0.586, 19.069], [4.146, 1.194, 15.474], [7.797, 4.518, 17.314], [7.781, 6.902, 22.634], [6.02, 4.419, 20.88], [7.941, 0.99, 14.91], [7.769, 0.287, 21.157], [0.77, 5.526, 21.155], [4.169, 4.522, 17.182], [4.264, 1.649, 22.639], [6.026, 5.403, 17.044], [4.276, 6.899, 22.632], [7.77, 4.096, 22.69], [9.52, 4.413, 20.87], [4.219, 5.713, 19.005], [6.026, 8.196, 22.262], [9.516, 2.942, 22.262], [0.772, 9.34, 22.676], [1.763, -0.077, 13.262], [5.329, 8.044, 16.671], [3.812, 7.848, 15.447], [8.268, 2.857, 12.217], [5.611, 8.421, 12.445], [9.187, 5.556, 14.734], [9.514, 5.518, 16.961], [4.546, 3.139, 15.902], [7.204, 8.445, 15.972], [3.674, 4.289, 12.499], [4.338, 9.598, 17.657], [2.378, 4.998, 14.498], [2.148, 3.821, 17.595], [4.191, 2.283, 12.481], [9.166, 5.288, 12.785], [9.35, 6.971, 18.542]]}, "run_times": ["melt and quench of 2 cells with the learned potential PET-MAD, 64 runs (160 atoms): 2,382 to 5,599 s each on 4 vCPUs (AMD EPYC, Intel Xeon).", "r²SCAN relaxation, 128 runs (160 atoms): 110 to 929 s each on 16 vCPUs (AMD EPYC, Intel Xeon).", "HSE06 single point, 4 runs (160 atoms): 426 to 671 s each on 16 vCPUs (AMD EPYC)."]}